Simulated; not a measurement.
{"formula": "C16H6F10N2", "space_group": "P-1", "property": "refractive index and optical absorption", "method": {"name": "r²SCAN+rVV10 by independent particles, moved to HSE06's gap, without excitons, local fields, phonons or spin–orbit coupling", "program": "dft", "known_error": "In our tests on three crystals of molecules or rare-gas atoms the refractive index was 6 to 9% too high, partly because their relaxed cells are denser than the measured ones."}, "notes": ["Local fields, which are strong in a molecule or a molecular ion, would lower the index most along its bonds, and can halve the birefringence.", "The onsets rest on HSE06's gap, which is too narrow in such crystals, and leave out excitons, which lower a real edge and so take back much of that error, or reverse it. In our two tests, that gap lay 0.3 and 0.4 eV above the measured edge of absorption.", "Coordinates of k are in the reciprocal axes of the conventional cell.", "The remaining notes are on the crystal's structure and ground state.", "In a crystal of molecules, the gap in r²SCAN+rVV10 was typically 35 to 45% narrower than by G₀W₀ in our tests."], "structure": {"cell": {"a": 6.114, "b": 7.449, "c": 8.252, "alpha": 91.69, "beta": 107.78, "gamma": 98.97}, "sites": [["C", "2i", 0.0033, 0.4321, 0.0651], ["C", "2i", 0.1966, 0.8312, 0.8623], ["C", "2i", 0.2095, 0.4574, 0.2219], ["C", "2i", 0.2053, 0.7945, 0.6973], ["C", "2i", 0.2418, 0.015, 0.9227], ["C", "2i", 0.2524, 0.9332, 0.5977], ["C", "2i", 0.2827, 0.1545, 0.8234], ["C", "2i", 0.2894, 0.1137, 0.6603], ["H", "2i", 0.2154, 0.3345, 0.2896], ["H", "2i", 0.2025, 0.5701, 0.307], ["H", "2i", 0.3689, 0.4938, 0.1886], ["N", "2i", 0.1714, 0.6994, 0.9735], ["F", "2i", 0.1743, 0.6222, 0.6335], ["F", "2i", 0.2415, 0.0584, 0.0808], ["F", "2i", 0.2583, 0.8938, 0.4403], ["F", "2i", 0.3131, 0.3277, 0.8831], ["F", "2i", 0.3273, 0.2476, 0.5637]], "relaxed_in": "r²SCAN+rVV10", "starting_structure": "a measured one from the Crystallography Open Database"}, "values": {"refractive_index_at_long_wavelengths": 1.74, "electronic_permittivity": 3.03, "refractive_index_at_589_nm": 1.8, "refractive_index_at_589_nm_by_polarisation": {"at 24° from a": 1.49, "at 31° from c": 1.79, "at 37° from b": 2.07}, "birefringence_at_long_wavelengths": 0.483, "birefringence_at_589_nm": 0.581, "abbe_number": 15, "onset_of_direct_absorption_at_1_per_μm_eV": 3.57, "onset_above_band_gap_eV": 0.11, "onset_of_direct_absorption_at_10_per_μm_eV": 3.6, "direct_absorption_at_589_nm_per_μm": 0, "efficiency_of_an_ideal_solar_cell_0.5_μm_thick_by_direct_absorption_percent": 1.0}, "ground_state": {"method": "r²SCAN+rVV10", "program": "dft", "energy_above_hull_meV_per_atom": 363, "magnetic_order": "none"}, "notes_on_the_results": {"notes": ["Every transition is moved up by 0.95 eV, which makes the least direct gap 3.57 eV, as in HSE06. The band gap in HSE06 is 3.46 eV, and without phonons nothing is absorbed between the two.", "The transition across r²SCAN+rVV10's least direct gap, at the zone-boundary point k = (0.5, 0, −0.5), is weak: its Kane energy 2|p|²/m is 0.63 eV, as a mean over polarisations. The first transition at that point whose mean Kane energy is 1 eV or more lies 1.67 eV higher. But absorption is strong just above that gap, so the transition across the least direct gap doesn't describe the edge.", "Some polarisation reaches 1 per μm at 3.57 eV, and each has done so by 4.22 eV. But they don't all reach it at once until 5.54 eV.", "Up to 11 eV, the mean ε₂, smoothed by 0.1 eV, has 5 peaks, of which the lowest in energy and the most prominent are 2.9 at 3.7 eV, 2.3 at 5.1 eV, 6.6 at 6.0 eV and 1.3 at 9.8 eV.", "The remaining notes are on the crystal's structure and ground state.", "Its volume ends 6% smaller than in the measured structure from which it began. The calculation leaves out thermal and zero-point expansion."]}, "run_times": {"this_property": ["HSE06 single point with band energies (34 atoms, 36 k-points, bands at 7 k-points): 27 s on 16 vCPUs (AMD EPYC).", "r²SCAN+rVV10 single point with independent-particle optics (34 atoms, 60 k-points, 160 bands, k·p interpolation between the k-points): 24 s on 16 vCPUs (AMD EPYC).", "r²SCAN+rVV10 single point with independent-particle optics (34 atoms, 60 k-points, 1 k-point for the optics, 49 empty bands): 19 s on 16 vCPUs (AMD EPYC).", "Together these used 19 vCPU-minutes."]}}